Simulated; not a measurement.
{"film": "amorphous In–Ga–Zn oxide (In:Ga:Zn = 1:3:2)", "defect": "one added H", "method": "Plane-wave PAW DFT in VASP 6.6.1, with the potentials In_d, Ga_d_GW, Zn, O and H, at 450 eV, in a periodic amorphous cell of about 72 metal atoms, made self-consistent at the one k-point (¼, ¼, ¼). Each run begins with a rough one in PBEsol, which in a charged cell gives a BRMIX warning, as it starts from neutral atoms. Every run is a single point at a structure that r²SCAN relaxed in our DFT code, in a cell that a learned potential had quenched. A defect's structure is a minimum from a search about one site. It needn't be the lowest there, nor its charge the stable one. The cell has one defect for about 100 O, and a uniform background cancels any charge. Its O are matched to the perfect film's by the least movement, which also names any vacant site, and a distance from the defect is from the nearest of that site and its H. r²SCAN and LAK are meta-GGAs, and HSE06 is a screened hybrid. A hyperfine coupling, as ESR or ENDOR sees it, is between the cell's one unpaired electron and a nucleus, with the atoms at rest, scalar relativity and no spin–orbit coupling. It has an isotropic (Fermi contact) part and a dipolar one, and its principal values include both. The core's polarisation is included for O, and left out for the metals. The nuclear g-factors are 5.586 for ¹H, −0.758 for ¹⁷O, 1.231 for ¹¹⁵In, 1.344 for ⁶⁹Ga and 0.350 for ⁶⁷Zn, from PySCF's table. An atom's spin is that within its own sphere, so the atoms' spins add up to less than one, and H's small sphere holds only about 37% of a neutral H atom's. The spread is the share of the atoms over which the spin lies, by the participation ratio of their spins' sizes. The pattern's standard deviation is that in field of all the ESR lines together, resolved splittings included, from the couplings of all the cell's In, Ga and H, taken as those isotopes, over all directions, at a g of 2 and in a much greater field. It isn't one line's width, and where one nucleus gives most of it, ESR may see separate lines. In, Ga and Zn count as bonded to O within 2.65, 2.35 and 2.5 Å, and to H within 2.45, 2.2 and 2.25, and H to O within 1.3.", "film's_making": "The film is modelled by 8 cubic, periodic and stoichiometric cells of 168 atoms, with no surface and no hydrogen of their own. A learned potential cooled each from a melt, at 10 K/ps from 1,900 to 700 K, at no pressure. r²SCAN relaxed the cells to zero pressure, though a cube keeps a shear stress of about 1 GPa, and aged them: it put a vacancy (neutral, and +2) or a proton at each O, or a hydride beside each metal atom, relaxed, undid that and relaxed again, and kept any form that was over 0.04 eV lower with no O–O or metal–metal bond. A wider search can still find lower ones. A sputtered or ALD film isn't made so, and its structure may differ.", "known_errors": "Such a form is almost never the stable one, and many sites have none. Of about 2,100, 99% lay over the mean of the two neighbouring charges in HSE06, and a neutral H atom by 1.7 to 3.2 eV. In eight small radicals in r²SCAN, each element's largest principal values were on average within 3% of those of PySCF with all electrons. In another, whose spin lies in a p orbital of O, r²SCAN's isotropic part there was 50% too large, and HSE06's 4%. At a Zn with spin in its d shell, the core's term that is left out can exceed the isotropic coupling. In six defects' cells in r²SCAN, four k-points moved the largest isotropic coupling by at most 3%, though in three the gap closed, so a larger cell, which wasn't tried, might not hold the electron so. LAK's and HSE06's values are at r²SCAN's structure, and would differ at their own. No second code has repeated a film.", "lab_check": "Against the largest principal values at ten nuclei, of interstitial Zn in ZnSe, H in CaF₂, muonium in MgO and the radicals ZnH, GaO and InO, HSE06's median miss was 5%, with eight within 30%, which passes our bars of 15% and three quarters. r²SCAN's was 5%, and LAK's 6%. But the only Ga and In among them, in GaO and InO, were 46 and 68% too small in HSE06, 30 and 44% in r²SCAN, and 10 and 12% in LAK. We found no measured coupling of a vacancy, or in a film.", "series": "Hyperfine couplings: added H atoms in amorphous In–Ga–Zn oxide (In:Ga:Zn = 1:3:2)", "cell": {"name": "cell 2, site 112", "atoms_with_no_defect": "In12 Ga36 Zn24 O96", "side_Å": 12.81, "film's_density_g/cm³": 5.48}, "charge": "0", "hydrogen_is": "H on metal", "about_this_form": ["This form is a minimum in r²SCAN, but not in HSE06. Relaxing it in HSE06 in our DFT code led to another structure, with a move of 1.5 Å and a formation energy about 2.0 eV lower, whose highest electron lies in the conduction band. All values here, HSE06's included, are at r²SCAN's structure."], "electrons": "one fewer than O²⁻, OH⁻, H⁻ and H₂ need, as with a neutral H atom or a hole on O", "spin's_spread": {"r²SCAN": 0.029, "LAK": 0.029, "HSE06": 0.026}, "atom_with_the_most_spin_in_its_sphere": {"r²SCAN": "H 168", "LAK": "H 168", "HSE06": "H 168"}, "nuclei,_which_are_any_H_and_the_atoms_with_the_most_spin_or_contact_density": [{"nucleus": "¹H of atom 168", "neighbours_(and_how_many_O_each_metal_has)": "Zn at 1.85 Å (4 O); nearest O at 2.33 and 2.50 Å", "spin_in_s,_p_and_d": {"r²SCAN": "0.284 0.001 0.000", "LAK": "0.285 0.001 0.000", "HSE06": "0.300 0.001 0.000"}, "isotropic_coupling_MHz": {"r²SCAN": 1090, "LAK": 1087, "HSE06": 1135}, "principal_values_MHz": {"r²SCAN": [1087, 1090, 1093], "LAK": [1084, 1087, 1090], "HSE06": [1132, 1135, 1139]}}, {"nucleus": "¹⁷O of atom 159", "neighbours_(and_how_many_O_each_metal_has)": "Ga at 1.80 Å (4 O), Zn at 1.94 Å (5 O), Zn at 1.95 Å (4 O)", "from_the_defect_Å": 2.33, "in_the_perfect_film": "Ga at 1.79 Å (4 O), Zn at 1.93 Å (5 O), Zn at 1.94 Å (4 O)", "moved_from_there_Å": 0.02, "spin_in_s,_p_and_d": {"r²SCAN": "0.003 0.098 0.000", "LAK": "0.004 0.109 0.000", "HSE06": "0.003 0.091 0.000"}, "isotropic_coupling_MHz": {"r²SCAN": -24.9, "HSE06": -21.5}, "principal_values_MHz": {"r²SCAN": [-5.3, -5.8, -63.4], "LAK": [-10.7, -11.3, -71.2], "HSE06": [-3.2, -3.7, -57.5]}}, {"nucleus": "¹⁷O of atom 105", "neighbours_(and_how_many_O_each_metal_has)": "Ga at 1.84 Å (4 O), In at 2.10 Å (5 O), Zn at 2.13 Å (4 O)", "from_the_defect_Å": 2.56, "in_the_perfect_film": "Ga at 1.85 Å (4 O), Zn at 2.10 Å (4 O), In at 2.11 Å (5 O)", "moved_from_there_Å": 0.09, "spin_in_s,_p_and_d": {"r²SCAN": "0.004 0.062 0.000", "LAK": "0.004 0.063 0.000", "HSE06": "0.004 0.058 0.000"}, "isotropic_coupling_MHz": {"r²SCAN": -28.9, "LAK": -31.3, "HSE06": -27.5}, "principal_values_MHz": {"r²SCAN": [-16.8, -16.9, -52.9], "LAK": [-19.7, -19.8, -54.4], "HSE06": [-16.1, -16.2, -50.4]}}, {"nucleus": "⁶⁷Zn of atom 70", "neighbours": "O at 2.00, 2.06, 2.13 and 2.17 Å; H at 1.85 Å; nearest metal Ga at 3.01 Å", "from_the_defect_Å": 1.85, "in_the_perfect_film": "O at 1.98, 2.05, 2.10 and 2.12 Å; nearest metal Ga at 2.95 Å", "moved_from_there_Å": 0.16, "spin_in_s,_p_and_d": {"r²SCAN": "-0.004 0.013 0.047", "LAK": "-0.004 0.012 0.049", "HSE06": "-0.002 0.016 0.039"}, "isotropic_coupling_MHz": {"r²SCAN": -21.3, "LAK": -21.4, "HSE06": -12.1}, "principal_values_MHz": {"r²SCAN": [-4.8, -26.6, -32.4], "LAK": [-4.5, -26.8, -32.9], "HSE06": [3.9, -18.0, -22.3]}}, {"nucleus": "⁶⁹Ga of atom 46", "neighbours": "O at 1.80, 1.81, 1.89 and 1.89 Å; nearest metal Ga at 3.09 Å", "from_the_defect_Å": 2.49, "in_the_perfect_film": "O at 1.79, 1.82, 1.88 and 1.89 Å; nearest metal Ga at 3.09 Å", "moved_from_there_Å": 0.03, "spin_in_s,_p_and_d": {"r²SCAN": "-0.003 -0.004 0.000", "LAK": "-0.003 -0.005 0.000", "HSE06": "-0.003 -0.004 0.000"}, "isotropic_coupling_MHz": {"r²SCAN": -46.0, "LAK": -49.3, "HSE06": -45.5}, "principal_values_MHz": {"r²SCAN": [-45.0, -45.9, -47.3], "LAK": [-48.1, -49.2, -50.7], "HSE06": [-44.4, -45.3, -46.7]}}, {"nucleus": "⁶⁷Zn of atom 55", "neighbours": "O at 1.92, 1.94, 1.95 and 2.08 Å; nearest metal Zn at 2.80 Å", "from_the_defect_Å": 2.45, "in_the_perfect_film": "O at 1.92, 1.94, 1.94 and 2.08 Å; nearest metal Zn at 2.79 Å", "moved_from_there_Å": 0.02, "spin_in_s,_p_and_d": {"r²SCAN": "-0.003 -0.003 0.003", "LAK": "-0.003 -0.003 0.003", "HSE06": "-0.003 -0.003 0.002"}, "isotropic_coupling_MHz": {"r²SCAN": -10.5, "LAK": -10.0, "HSE06": -10.3}, "principal_values_MHz": {"r²SCAN": [-9.6, -10.8, -11.0], "LAK": [-9.1, -10.3, -10.5], "HSE06": [-9.6, -10.7, -10.8]}}, {"nucleus": "⁶⁷Zn of atom 68", "neighbours": "O at 1.89, 1.90, 1.97 and 2.08 Å; nearest metal Ga at 2.80 Å", "from_the_defect_Å": 2.67, "in_the_perfect_film": "O at 1.88, 1.90, 1.97 and 2.06 Å; nearest metal Ga at 2.80 Å", "moved_from_there_Å": 0.04, "spin_in_s,_p_and_d": {"r²SCAN": "-0.002 -0.001 0.004", "LAK": "-0.002 -0.002 0.004", "HSE06": "-0.002 -0.001 0.003"}, "isotropic_coupling_MHz": {"r²SCAN": -6.7, "LAK": -6.5, "HSE06": -6.2}, "principal_values_MHz": {"r²SCAN": [-6.2, -6.3, -7.6], "LAK": [-6.0, -6.0, -7.4], "HSE06": [-5.7, -6.0, -6.9]}}], "ESR_pattern's_standard_deviation_mT": {"whole": {"r²SCAN": 19.6, "LAK": 19.6, "HSE06": 20.4}, "without_the_nucleus_that_adds_most": {"r²SCAN": 2.4, "LAK": 2.6, "HSE06": 2.2}}, "run_times": ["r²SCAN single point with spin, and hyperfine couplings, in VASP (169 atoms): 2,237 s on 16 vCPUs (AMD EPYC).", "LAK single point with spin, and hyperfine couplings, in VASP (169 atoms): 1,691 s on 16 vCPUs (AMD EPYC).", "HSE06 single point with spin, and hyperfine couplings, in VASP (169 atoms): 2,941 s on 32 vCPUs (AMD EPYC)."]}